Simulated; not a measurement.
{"film": "amorphous In–Ga–Zn oxide (In:Ga:Zn = 5:1:3)", "defect": "an oxygen vacancy", "method": "Plane-wave PAW DFT in VASP 6.6.1, with the potentials In_d, Ga_d_GW, Zn, O and H, at 450 eV, in a periodic amorphous cell of about 72 metal atoms, made self-consistent at the one k-point (¼, ¼, ¼). Each run begins with a rough one in PBEsol, which in a charged cell gives a BRMIX warning, as it starts from neutral atoms. Every run is a single point at a structure that r²SCAN relaxed in our DFT code, in a cell that a learned potential had quenched. A defect's structure is a minimum from a search about one site. It needn't be the lowest there, nor its charge the stable one. The cell has one defect for about 100 O, and a uniform background cancels any charge. Its O are matched to the perfect film's by the least movement, which also names any vacant site, and a distance from the defect is from the nearest of that site and its H. r²SCAN and LAK are meta-GGAs, and HSE06 is a screened hybrid. A quadrupole coupling, as NMR sees it, is C_Q = eQV_zz/h, where V_zz is the largest principal value in size of the electric field gradient at the nucleus, with the atoms at rest and no spin. η is that tensor's asymmetry, from 0 to 1, and near 1 the sign of C_Q means little. Q is 2.85783 for ²H, −25.58 for ¹⁷O, 772 for ¹¹⁵In, 107 for ⁷¹Ga and 122 for ⁶⁷Zn, in mb (Pyykkö, Mol. Phys. 116, 1328, 2018), the last good to 8%. The cores are frozen, so their polarisation is left out. The atoms described are any H, any hydroxyl's O, the nearest metal to any H on metal and, where electrons are trapped, the nearby metal or pair of metals whose spheres gain most s electrons in r²SCAN. Beside an H, those must also match the metals that hold the electrons in our DFT code. If that leaves no O or no metal, the most changed one is added, which is that within 4 Å whose 1s level the defect moves most, up or down. In, Ga and Zn count as bonded to O within 2.65, 2.35 and 2.5 Å, and to H within 2.45, 2.2 and 2.25, and H to O within 1.3.", "film's_making": "The film is modelled by 6 cubic, periodic and stoichiometric cells of 168 atoms, with no surface and no hydrogen of their own. A learned potential cooled each from a melt, at 10 K/ps from 1,900 to 700 K, at no pressure. 2 more of this film's cells were dropped for beginning to crystallise. r²SCAN relaxed the cells to zero pressure, though a cube keeps a shear stress of about 1 GPa, and aged them: it put a vacancy (neutral, and +2) or a proton at each O, or a hydride beside each metal atom, relaxed, undid that and relaxed again, and kept any form that was over 0.04 eV lower with no O–O or metal–metal bond. A wider search can still find lower ones. A sputtered or ALD film isn't made so, and its structure may differ.", "known_errors": "Against PySCF's r²SCAN with all electrons in 11 small molecules, the gradients at In, Ga and Zn were on average 10 to 12% too small with the usual potentials, and 2 to 4% with semicore ones, which free the next s and p shells. With either they were about 4% too small at O, and 3% too large at H. In four cells of amorphous InGaZnO₄, semicore potentials raised In's by 10%, Ga's by 9% and Zn's by 4%. No value here is corrected for that. In five defects' cells with the usual potentials, a cutoff of 600 eV or four k-points moved an element's in r²SCAN by under 1% on average. No larger cell was tried, and no second code has repeated a film.", "lab_check": "Against seven measured couplings of Zn, Ga and O in crystalline oxides and hydroxides, r²SCAN's median miss was 20%, which misses our bar of 15%, LAK's 20% and HSE06's 18%. r²SCAN's were 20 to 26% too small at three Ga, 43% at the one Zn, and up to 17% too large at three O. With semicore potentials, which we tried afterwards, its median miss was 18%. We found none at In or H, or in a film.", "series": "Quadrupole couplings: oxygen vacancies in amorphous In–Ga–Zn oxide (In:Ga:Zn = 5:1:3)", "cell": {"name": "cell 2, site 135, from a later search", "atoms_with_no_defect": "In40 Ga8 Zn24 O96", "side_Å": 12.97, "film's_density_g/cm³": 6.31}, "charge": "+2", "metals_about_the_vacant_site_in_the_perfect_film": "In3Zn", "atoms_within_4_Å_of_the_defect_or_described_below,_by_their_numbers_in_this_cell,_xyz_in_Å": "the vacant site: 0.00 0.00 0.00; O 142: 1.08 1.29 -0.54; O 154: -1.35 -0.55 1.17; Zn 69: 0.24 0.11 2.08; In 26: -0.58 2.40 0.12; In 5: 0.93 0.53 -2.41; In 32: -0.95 -2.49 0.79; O 102: 2.12 -0.09 1.95; O 120: -2.40 1.51 -0.66; O 119: 1.18 -2.59 0.63; O 91: -0.28 2.08 2.16; Zn 68: -2.96 0.47 0.91; O 132: 0.31 -1.41 -2.90; O 115: 2.86 -0.96 -1.40; In 35: 2.92 -1.48 0.65; O 138: -0.85 1.35 -3.05; In 11: 2.76 2.48 -0.30; O 163: -1.22 -3.53 -1.01; In 18: -2.70 0.59 -2.76; Zn 48: 1.98 -2.41 -2.36; O 110: -0.11 -0.54 3.93", "about_this_form": ["A wider search in r²SCAN has since found a lower form at this site and charge.", "The film doesn't go back once this defect is undone, so its changes include a lasting rearrangement."], "nuclei": [{"nucleus": "¹⁷O of atom 102", "is": "the most changed O within 4 Å", "neighbours_(and_how_many_O_each_metal_has)": "Zn at 1.90 Å (4 O), In at 2.07 Å (5 O), In at 2.11 Å (5 O)", "from_the_defect_Å": 2.89, "in_the_perfect_film": "Zn at 1.93 Å (4 O), In at 2.15 Å (6 O), In at 2.17 Å (5 O), In at 2.22 Å (5 O)", "moved_from_there_Å": 0.84, "in_the_perfect_film_in_r²SCAN": {"C_Q_MHz": 1.19, "η": 0.81}, "C_Q_MHz": {"r²SCAN": 4.54, "LAK": 4.12, "HSE06": 4.81}, "η": {"r²SCAN": 0.34, "LAK": 0.39, "HSE06": 0.3}}, {"nucleus": "⁶⁷Zn of atom 69", "is": "the most changed metal within 4 Å", "neighbours": "O at 1.90, 1.94, 1.99 and 2.04 Å; nearest metal Zn at 3.08 Å", "from_the_defect_Å": 2.09, "in_the_perfect_film": "O at 1.93, 1.94, 2.05 and 2.09 Å; nearest metal Zn at 2.87 Å", "moved_from_there_Å": 0.5, "in_the_perfect_film_in_r²SCAN": {"C_Q_MHz": 23.7, "η": 0.52}, "C_Q_MHz": {"r²SCAN": -20.6, "LAK": -20.9, "HSE06": -21.7}, "η": {"r²SCAN": 0.35, "LAK": 0.34, "HSE06": 0.31}}], "other_atoms_within_4_Å": {"columns": "the atom (and its neighbours), its distance from the defect in Å, C_Q in MHz in the perfect film in r²SCAN, the same here in r²SCAN, LAK and HSE06, and η here in r²SCAN", "rows": ["O 142 (In3, was In3Zn) 1.77 3.81 4.86 4.55 5.07 0.04", "O 154 (InZn2, was In3Zn) 1.86 1.76 5.16 4.68 5.42 0.31", "In 26 (5 O, was 6 O) 2.47 112 -219 -217 -233 0.59", "In 5 (5 O, was 6 O) 2.64 -253 -252 -248 -266 0.21", "In 32 (5 O) 2.78 117 -134 -132 -145 0.88", "O 120 (In3Zn) 2.91 2.18 -3.22 -3.07 -3.40 0.30", "O 119 (In3) 2.92 4.28 4.51 4.25 4.75 0.70", "O 91 (InZn3) 3.02 2.56 2.25 2.13 -2.39 0.97", "Zn 68 (4 O) 3.13 16.8 -5.7 -5.8 -6.0 0.47", "O 132 (In3Zn) 3.24 -2.31 -2.78 -2.53 -2.98 0.70", "O 115 (In2GaZn) 3.33 1.92 2.93 2.68 3.14 0.33", "In 35 (5 O) 3.34 -177 161 159 168 0.62", "O 138 (In2Zn, was In3Zn) 3.44 3.70 4.43 4.10 4.65 0.69", "In 11 (6 O) 3.72 -336 -242 -240 -255 0.18", "O 163 (In3Zn) 3.87 -2.10 1.14 0.98 1.26 0.86", "In 18 (5 O, was 6 O) 3.91 -195 -281 -278 -297 0.48", "Zn 48 (4 O) 3.91 -21.9 -21.8 -22.2 -22.9 0.80", "O 110 (In2Zn2) 3.97 3.02 -1.39 -1.32 -1.50 0.74"]}, "run_times": ["r²SCAN ground state, with core levels and field gradients, in VASP, 2 runs (167 to 168 atoms): 569 to 593 s each on 16 vCPUs (AMD EPYC, Intel Xeon).", "LAK ground state, with core levels and field gradients, in VASP (167 atoms): 717 s on 16 vCPUs (Intel Xeon).", "HSE06 ground state, with core levels and field gradients, in VASP (167 atoms): 3,532 s on 16 vCPUs (AMD EPYC)."]}